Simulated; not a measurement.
{"formula": "Nb4Co2C", "space_group": "Fd-3m", "property": "magnetic ground state among collinear orders", "method": {"name": "r²SCAN", "program": "dft", "known_error": "On metals of V to Ni other than oxides and halides in our tests, it told rightly whether a magnet has a net moment or is an antiferromagnet in 82 of 96, made strong magnets' net moments 14% too large on average, and gave moments to 13 of 22 that have no magnetic order. Its competing phases and elements may have used one too. Put on one zero, their energies agreed within 0.13 meV per atom in nine of ten, but about one magnetic run in fifty ended in another state."}, "notes": ["The moments are spins alone, and a site's is that within a sphere whose radius is about 0.4 of its atom's shortest bond.", "A label such as Nb1 counts that element's sites, in the structure's order.", "Moments that are too large can reverse the polarisation's sign, as they do in iron.", "r²SCAN puts the magnetic metals Cr, Fe and Co too low in energy beside many of their compounds, so one that has been made can seem unstable, most of all where that element is among its competing phases.", "In our tests r²SCAN made most magnetic metals' net moments too large, a few by over half. A weak moment can be several times too large, and even a large one may not be real."], "caution": "Some of these results are doubtful; see the notes after them.", "structure": {"origin_choice": 2, "cell": {"a": 11.683}, "sites": [["Nb", "16c", 0, 0, 0], ["Nb", "48f", 0.4391, 0.125, 0.125], ["Co", "32e", 0.2071, 0.2071, 0.2071], ["C", "16d", 0.5, 0.5, 0.5]], "relaxed_in": "r²SCAN", "starting_structure": "a calculated one from the Materials Project"}, "values": {"magnetic_order": "ferromagnetic", "kind_of_order_is_decided_in_this_method": true, "net_moment_μB_per_formula_unit": 3.59, "magnetisation_T": 0.42, "site_moments_μB": {"Nb1": -0.04, "Nb2": 0.14, "Co": 1.52}, "spin_polarisation_at_fermi_level_percent": -40, "list_of_orders": [{"order": "parallel spins", "energy_meV_per_magnetic_atom": 0}, {"order": "spins opposed in none of the Co–Co pairs at 2.71 Å and half at 4.25 Å", "energy_meV_per_magnetic_atom": 42}, {"order": "spins opposed in half of the Co–Co pairs at 2.71 Å and 1/4 at 4.25 Å", "energy_meV_per_magnetic_atom": 45}, {"order": "spins opposed in none of the Co–Co pairs at 2.71 Å and all at 4.25 Å", "energy_meV_per_magnetic_atom": 54}]}, "ground_state": {"method": "r²SCAN", "program": "dft", "energy_above_hull_meV_per_atom": 25}, "notes_on_the_results": {"notes": ["By their coarse meshes of k-points, the list's energies can be several meV off.", "The polarisation is averaged over about 0.1 eV, and is negative since it favours the minority spin.", "This is the lowest state found from 11 collinear starts. The list's distances and energies, per Co, are from rougher runs with fewer k-points, on the structure relaxed from parallel spins. With the two compared states relaxed and with the full k-points, the best other state lies 38 meV per Co higher. The list leaves out further states, from +61 up."]}}